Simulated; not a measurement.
{"formula": "ZnInGaTe2Se2", "space_group": "P1", "property": "band gap", "method": {"name": "HSE06, without phonons or spin–orbit coupling, but for the values that name the coupling", "program": "dft", "known_error": "In our tests on 150 semiconductors to which it gave 1 to 4 eV, HSE06 missed the measured gap by 0.3 eV on average, and was up to about 1 eV too narrow in ionic ones."}, "notes": ["The change that spin–orbit coupling makes to the gap is from HSE06 made self-consistent with it.", "In our tests on 16 gaps under 4 eV, HSE06 with the coupling was 0.2 eV narrower than measured on average, and it can be 1 eV narrower in an ionic crystal."], "values": {"band_gap_eV": 1.93, "gap_type": "direct", "valence_top_at": "Γ", "conduction_bottom_at": "Γ", "least_direct_gap_eV": 1.93, "band_gap_with_spin_orbit_eV": 1.75, "least_direct_gap_with_spin_orbit_eV": 1.75}, "structure": {"cell": {"a": 5.882, "b": 5.954, "c": 7.055, "alpha": 113.91, "beta": 114.61, "gamma": 89.97}, "sites": [["Zn", "1a", 0, 0, 0], ["In", "1a", 0.5017, 0.4669, 0.0059], ["Ga", "1a", 0.7282, 0.2311, 0.5031], ["Te", "1a", 0.1091, 0.6143, 0.7198], ["Te", "1a", 0.9141, 0.8721, 0.2844], ["Se", "1a", 0.364, 0.3589, 0.2714], ["Se", "1a", 0.6174, 0.0844, 0.7354]], "relaxed_in": "r²SCAN+rVV10", "starting_structure": "a calculated one from the Open Quantum Materials Database"}, "ground_state": {"method": "r²SCAN+rVV10", "program": "dft", "energy_above_hull_meV_per_atom": 28, "band_gap_eV": 1.52, "band_gap_with_spin_orbit_eV": 1.36, "magnetic_order": "none"}, "run_times": {"this_property": ["HSE06 single point with band energies (7 atoms, 4×4×4 k-mesh, bands at 3 k-points): 28 s on 16 vCPUs (AMD EPYC).", "HSE06 single point (7 atoms, 3×3×3 k-mesh): 12 s on 16 vCPUs (AMD EPYC).", "HSE06+SOC single point (7 atoms, 3×3×3 k-mesh): 70 s on 16 vCPUs (AMD EPYC).", "Together these used 29 vCPU-minutes."]}}